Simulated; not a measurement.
{"material": "amorphous SiO₂/largely crystalline HfO₂ with an oxide layer of 75% Ta and 25% Al", "family": "dipole layers between amorphous silica and largely crystalline hafnia", "design": {"dopant": "Al", "codopant": "Ta", "share": 75}, "added_cations_1e14_per_cm2": {"Al": 1.81, "Ta": 5.44}, "method": "Learned potentials made this structure. NEP89 quenched the two films, and PET-MAD relaxed them, and then, with every mass set to 25 u, melted the middle of the stack at 5000 K, held it at 3200 K for 4.5 ps, cooled it to 1400 K in 9 ps and then to 100 K, and relaxed it. r²SCAN at 500 eV (PAW, Γ point, dipole correction) then relaxed it for up to 12 steps, towards 0.12 eV/Å. Atoms tagged 0 stayed where the potentials put them, and those tagged 2 moved as one body. The undoped stacks' and crystalline oxides' values were calculated beforehand in the DFT code, with the same PAW files. A threshold shift is the vacuum step of a blank, which is the same stack with a layer of HfO₂, less this stack's.", "check_against_measurements": "This method missed its check: for six elements, differences between mean shifts were 0.32 V off, where 0.25 was allowed and predicting no change gives 0.44. That supports a large change's direction, and not its size. The other quantities are unchecked. Measured with Al alone, in other stacks: +40 mV for each 10¹⁴/cm² (Suarez-Segovia et al., IEEE Electron Device Letters), and +0.12 V for 0.56 nm of its oxide (Zheng et al., IEEE Transactions on Electron Devices, 2022).", "limits": "There is no silicon channel, gate metal or fixed charge, and the layer was put at the interface by hand. The potentials have no explicit long-range electrostatics. PET-MAD's energies favour large dipoles more than r²SCAN's do, so it probably exaggerates differences between layers. The slab's free faces can set its gap. The melt's height is fixed by an assumed volume for each oxide, which the added thickness mostly repeats.", "note": "This is one small glass. Its step scatters from glass to glass by 0.6 to 1.2 V, depending on the layer, so only the mean of many is a prediction. A state's shares are as the DFT code divides it among the atoms, and another division would give other shares.", "zero_of_the_shifts": "The blank only adds HfO₂ to HfO₂, which should shift nothing, yet its vacuum step lies 0.26 ± 0.05 V from that of the stack with no layer, for an unknown cause. So the zero of these shifts is unsure by about that much, and those from the blank were mostly more negative than the measured ones.", "threshold_shift_of_all_cells_V": {"mean": 0.017, "standard_error": 0.079, "cells": 126, "mean_from_the_stack_with_no_layer": 0.278}, "r2SCAN": {"vacuum_step_hafnia_less_silica_eV": -0.536, "slab_gap_eV": 3.69, "highest_filled_state_shares": {"O": 0.95, "Si": 0.0, "Hf": 0.05, "Al": 0.0, "Ta": 0.0}, "lowest_empty_state_shares": {"O": 0.34, "Si": 0.01, "Hf": 0.04, "Al": 0.0, "Ta": 0.61}, "threshold_shift_V": -1.108, "largest_force_left_eV_per_angstrom": 0.108, "dopants": {"Al": {"effective_coordination_number": 4.4, "oxygen_bond_angstrom": 1.791, "share_of_its_oxygens_on_Si": 0.11, "share_of_its_oxygens_on_Hf": 0.67}, "Ta": {"effective_coordination_number": 4.64, "oxygen_bond_angstrom": 1.921, "share_of_its_oxygens_on_Si": 0.18, "share_of_its_oxygens_on_Hf": 0.68}}, "Si_O_Si_bridges": 45, "oxygens_on_one_Si": 6, "O_O_bonds": 0}, "structure_from_the_learned_potentials": {"cell_angstrom": [10.5, 10.5, 29.0], "elements": "O Si Si O O Si Si O O Si O O Si O O O O O Si O O O O O O O O O Si O O Si O O O Si Si O O O Si O O O Si O O Si O O Si Si Si O Si O O O O Si O O Si Si Si O Si Si O O O O O O Hf O Hf Hf O O O O Hf Hf O Hf O O O O O O Hf Hf O O Hf Hf O O Hf O O Hf Hf O O O O Hf Hf O O Hf O O Hf O O O O O Hf O O Hf O Hf O Hf O O O O Hf O O O Hf O O O O Hf O O O O Al Ta Ta O O Ta O O O Al O O O O O O O Ta Ta O O Ta", "tags": "01110100000101101000111101010101000000001111011110100011100101011101100111221122212122111222121122112212222111121121112212121211122222121122112111111111111111111111111111", "positions_angstrom": [[0.079, 10.281, 7.432], [5.348, 2.431, 13.29], [6.982, 5.689, 10.551], [0.746, 3.622, 9.585], [1.404, 2.57, 7.228], [6.634, 3.252, 8.885], [5.028, 10.358, 6.796], [2.867, 2.865, 5.118], [10.083, 4.404, 7.451], [9.795, 4.608, 5.84], [2.537, 8.238, 8.2], [7.73, 2.644, 9.96], [1.362, 2.436, 5.606], [9.14, 8.85, 11.346], [4.525, 0.353, 10.735], [9.0, 10.304, 5.272], [7.702, 7.046, 10.058], [5.268, 10.115, 8.375], [1.043, 3.939, 8.028], [8.203, 4.44, 5.489], [8.726, 9.069, 8.782], [5.77, 6.135, 11.512], [9.221, 2.519, 12.285], [0.81, 9.026, 9.896], [4.459, 1.349, 6.492], [3.339, 6.912, 11.797], [0.972, 0.906, 5.216], [4.763, 8.264, 10.251], [0.024, 10.211, 5.794], [2.322, 4.602, 11.374], [4.045, 9.175, 6.263], [4.302, 1.931, 10.51], [6.815, 3.069, 7.272], [0.403, 8.743, 5.273], [2.076, 5.134, 7.633], [9.358, 0.05, 8.484], [3.682, 5.298, 7.855], [0.218, 3.483, 5.079], [10.279, 6.094, 5.39], [7.656, 1.917, 5.153], [4.872, 7.482, 11.688], [0.274, 10.309, 12.358], [7.959, 4.747, 11.435], [2.813, 2.259, 9.997], [0.621, 7.326, 6.013], [3.811, 5.524, 9.462], [4.398, 2.593, 11.979], [5.326, 9.729, 9.922], [6.861, 9.664, 10.434], [2.228, 7.192, 5.802], [10.396, 9.9, 10.877], [4.264, 2.882, 5.964], [7.805, 0.562, 6.018], [8.265, 0.832, 7.563], [7.971, 3.12, 11.512], [5.286, 2.503, 9.375], [6.552, 4.848, 9.224], [6.435, 10.212, 6.013], [4.238, 3.925, 7.221], [2.734, 5.957, 10.624], [4.31, 6.599, 7.101], [1.409, 6.578, 9.917], [3.308, 7.849, 6.811], [1.76, 3.21, 10.774], [1.154, 7.805, 8.882], [9.835, 0.613, 9.923], [7.058, 3.302, 5.701], [8.025, 8.599, 10.149], [5.531, 8.438, 12.8], [5.545, 3.432, 5.084], [0.199, 7.421, 7.597], [6.849, 2.618, 12.649], [9.589, 7.101, 20.192], [10.161, 9.057, 18.18], [4.252, 3.773, 22.395], [0.37, 3.776, 23.869], [5.493, 9.101, 19.766], [4.935, 5.648, 19.369], [5.667, 5.528, 21.912], [3.138, 5.523, 22.107], [2.812, 0.272, 23.918], [4.228, 9.086, 18.184], [6.915, 2.022, 23.495], [0.726, 5.579, 19.812], [8.389, 5.523, 22.107], [6.916, 9.021, 23.496], [1.797, 7.287, 16.438], [6.516, 0.369, 18.825], [9.741, 0.001, 14.808], [8.061, 7.271, 23.919], [5.621, 3.776, 23.867], [5.664, 2.026, 21.91], [1.256, 6.414, 14.804], [1.667, 9.02, 23.497], [7.365, 8.518, 19.314], [1.11, 2.067, 17.911], [1.666, 5.522, 23.498], [4.253, 7.273, 22.396], [0.432, 7.951, 13.807], [7.962, 8.227, 14.229], [1.666, 2.022, 23.495], [0.37, 0.276, 23.869], [5.234, 0.922, 13.959], [9.503, 3.773, 22.395], [9.502, 7.274, 22.396], [0.37, 7.277, 23.871], [0.416, 2.026, 21.912], [9.824, 3.929, 20.122], [3.588, 2.141, 18.807], [8.523, 10.095, 18.609], [8.413, 5.606, 16.172], [3.139, 9.022, 22.107], [1.588, 7.412, 19.692], [9.828, 3.009, 18.326], [8.062, 0.271, 23.918], [10.389, 2.561, 14.784], [8.698, 1.695, 14.057], [4.797, 3.856, 20.309], [2.811, 7.27, 23.92], [3.138, 2.024, 22.106], [8.666, 6.924, 17.502], [8.388, 9.023, 22.107], [3.622, 8.024, 16.484], [2.812, 3.772, 23.921], [7.028, 10.2, 15.96], [9.502, 0.274, 22.394], [4.431, 0.256, 20.275], [2.402, 3.603, 18.018], [9.509, 10.462, 20.234], [4.251, 0.273, 22.394], [5.62, 0.277, 23.868], [0.417, 5.527, 21.913], [8.388, 2.024, 22.105], [5.62, 7.276, 23.871], [5.373, 2.059, 19.754], [0.416, 9.026, 21.911], [2.628, 4.917, 19.489], [1.826, 10.22, 19.559], [6.917, 5.522, 23.497], [5.667, 9.026, 21.912], [4.538, 7.363, 20.256], [6.254, 2.864, 18.136], [8.062, 3.772, 23.92], [3.059, 0.302, 18.159], [4.7, 9.216, 15.136], [7.759, 0.036, 13.212], [8.654, 3.984, 17.149], [2.686, 10.039, 16.37], [8.127, 6.919, 19.139], [1.512, 2.781, 13.962], [4.702, 5.125, 15.515], [7.319, 2.358, 15.349], [1.309, 2.447, 12.112], [6.486, 9.473, 14.232], [3.661, 3.983, 16.59], [4.785, 1.106, 16.677], [8.616, 1.369, 17.694], [3.924, 0.405, 15.258], [9.991, 5.697, 15.034], [4.557, 6.328, 17.366], [4.947, 3.687, 14.233], [0.603, 4.654, 17.978], [3.717, 6.56, 14.842], [6.499, 5.578, 15.54], [2.737, 1.594, 14.623], [6.665, 1.497, 16.891], [9.57, 9.192, 13.576], [1.965, 4.531, 14.32], [6.829, 5.791, 19.261], [0.55, 8.942, 19.82]]}, "structure_after_r2SCAN": {"cell_angstrom": [10.5, 10.5, 29.0], "elements": "O Si Si O O Si Si O O Si O O Si O O O O O Si O O O O O O O O O Si O O Si O O O Si Si O O O Si O O O Si O O Si O O Si Si Si O Si O O O O Si O O Si Si Si O Si Si O O O O O O Hf O Hf Hf O O O O Hf Hf O Hf O O O O O O Hf Hf O O Hf Hf O O Hf O O Hf Hf O O O O Hf Hf O O Hf O O Hf O O O O O Hf O O Hf O Hf O Hf O O O O Hf O O O Hf O O O O Hf O O O O Al Ta Ta O O Ta O O O Al O O O O O O O Ta Ta O O Ta", "tags": "01110100000101101000111101010101000000001111011110100011100101011101100111221122212122111222121122112212222111121121112212121211122222121122112111111111111111111111111111", "positions_angstrom": [[0.079, 10.281, 7.432], [5.43, 2.34, 13.23], [6.982, 5.671, 10.554], [0.746, 3.612, 9.578], [1.404, 2.57, 7.228], [6.696, 3.239, 8.888], [5.028, 10.358, 6.796], [2.867, 2.865, 5.118], [10.083, 4.404, 7.451], [9.795, 4.608, 5.84], [2.537, 8.238, 8.2], [7.859, 2.681, 9.907], [1.362, 2.436, 5.606], [9.16, 8.822, 11.308], [4.458, 0.313, 10.696], [9.0, 10.304, 5.272], [7.681, 7.043, 10.062], [5.268, 10.115, 8.375], [1.043, 3.939, 8.028], [8.203, 4.44, 5.489], [8.717, 9.069, 8.769], [5.74, 6.083, 11.486], [9.304, 2.554, 12.27], [0.83, 9.043, 9.886], [4.459, 1.349, 6.492], [3.332, 6.923, 11.777], [0.972, 0.906, 5.216], [4.78, 8.224, 10.209], [0.024, 10.211, 5.794], [2.301, 4.607, 11.369], [4.045, 9.175, 6.263], [4.333, 1.908, 10.481], [6.815, 3.069, 7.272], [0.403, 8.743, 5.273], [2.076, 5.134, 7.633], [9.358, 0.05, 8.484], [3.682, 5.298, 7.855], [0.218, 3.483, 5.079], [10.279, 6.094, 5.39], [7.656, 1.917, 5.153], [4.879, 7.452, 11.656], [0.269, 10.309, 12.35], [7.963, 4.745, 11.449], [2.899, 2.359, 9.904], [0.621, 7.326, 6.013], [3.801, 5.522, 9.46], [4.421, 2.537, 11.96], [5.315, 9.706, 9.915], [6.855, 9.668, 10.421], [2.228, 7.192, 5.802], [10.398, 9.898, 10.871], [4.264, 2.882, 5.964], [7.805, 0.562, 6.018], [8.265, 0.832, 7.563], [8.042, 3.116, 11.484], [5.399, 2.424, 9.395], [6.559, 4.83, 9.224], [6.435, 10.212, 6.013], [4.238, 3.925, 7.221], [2.721, 5.96, 10.615], [4.31, 6.599, 7.101], [1.396, 6.582, 9.912], [3.308, 7.849, 6.811], [1.798, 3.206, 10.734], [1.153, 7.812, 8.881], [9.831, 0.609, 9.921], [7.058, 3.302, 5.701], [8.018, 8.595, 10.139], [5.59, 8.404, 12.726], [5.545, 3.432, 5.084], [0.199, 7.421, 7.597], [6.899, 2.511, 12.52], [9.601, 6.988, 20.009], [10.218, 8.935, 17.964], [4.266, 3.636, 22.211], [0.384, 3.639, 23.686], [5.492, 8.986, 19.58], [5.028, 5.506, 19.243], [5.681, 5.391, 21.728], [3.151, 5.386, 21.923], [2.825, 0.135, 23.734], [4.169, 8.992, 18.061], [6.929, 1.885, 23.312], [0.768, 5.442, 19.638], [8.403, 5.386, 21.924], [6.93, 8.885, 23.312], [1.83, 7.175, 16.303], [6.552, 0.27, 18.666], [9.808, -0.15, 14.815], [8.075, 7.134, 23.735], [5.634, 3.639, 23.684], [5.678, 1.889, 21.726], [1.355, 6.304, 14.655], [1.68, 8.884, 23.313], [7.344, 8.368, 19.048], [1.25, 1.869, 17.741], [1.68, 5.385, 23.314], [4.267, 7.136, 22.213], [0.532, 7.847, 13.655], [8.024, 8.122, 14.148], [1.68, 1.885, 23.312], [0.384, 0.139, 23.685], [5.341, 0.81, 13.862], [9.517, 3.636, 22.212], [9.516, 7.138, 22.212], [0.383, 7.14, 23.688], [0.429, 1.89, 21.728], [9.868, 3.768, 19.926], [3.661, 2.021, 18.637], [8.542, 9.916, 18.352], [8.517, 5.455, 16.002], [3.152, 8.885, 21.924], [1.601, 7.273, 19.512], [9.923, 2.845, 18.144], [8.075, 0.135, 23.734], [10.519, 2.395, 14.739], [8.824, 1.577, 13.983], [4.83, 3.716, 20.14], [2.825, 7.133, 23.736], [3.152, 1.888, 21.922], [8.766, 6.764, 17.333], [8.402, 8.887, 21.924], [3.644, 7.94, 16.376], [2.826, 3.635, 23.737], [7.134, 10.046, 15.923], [9.516, 0.137, 22.21], [4.45, 0.14, 20.106], [2.49, 3.485, 17.879], [9.475, 10.262, 20.025], [4.265, 0.137, 22.211], [5.633, 0.14, 23.684], [0.431, 5.39, 21.729], [8.402, 1.887, 21.922], [5.633, 7.139, 23.687], [5.422, 1.92, 19.604], [0.43, 8.889, 21.728], [2.675, 4.8, 19.335], [1.825, 10.08, 19.444], [6.93, 5.385, 23.313], [5.68, 8.889, 21.729], [4.592, 7.23, 20.075], [6.324, 2.783, 17.999], [8.076, 3.635, 23.736], [2.962, 0.249, 18.012], [4.795, 9.106, 15.062], [7.872, -0.055, 13.153], [8.744, 3.835, 16.981], [2.725, 9.939, 16.198], [8.161, 6.79, 18.944], [1.614, 2.658, 13.878], [4.788, 5.071, 15.426], [7.417, 2.214, 15.213], [1.384, 2.352, 12.02], [6.574, 9.398, 14.186], [3.793, 3.896, 16.515], [4.864, 0.993, 16.539], [8.677, 1.247, 17.562], [4.005, 0.277, 15.145], [10.104, 5.553, 14.865], [4.637, 6.26, 17.226], [5.065, 3.584, 14.186], [0.682, 4.482, 17.802], [3.778, 6.474, 14.709], [6.59, 5.504, 15.413], [2.864, 1.484, 14.487], [6.714, 1.42, 16.787], [9.642, 9.079, 13.549], [2.082, 4.389, 14.268], [6.914, 5.624, 19.101], [0.538, 8.793, 19.642]]}, "run_times": ["melt and quench of 2 cells with the learned potential PET-MAD, 64 runs (170 atoms): 2,696 to 5,265 s each on 4 vCPUs (AMD EPYC, Intel Xeon).", "r²SCAN relaxation, 128 runs (170 atoms): 122 to 1,030 s each on 16 vCPUs (AMD EPYC, Intel Xeon).", "HSE06 single point, 4 runs (170 atoms): 577 to 1,175 s each on 16 vCPUs (Intel Xeon)."]}